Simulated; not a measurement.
{"formula": "CsBaTmCl6", "space_group": "P-31c", "property": "effective masses", "method": {"name": "r²SCAN+rVV10 without spin–orbit coupling or phonons, as the bare bands' conductivity masses, averaged over each edge's carriers at 300 K", "program": "Our DFT code and BoltzTraP2 26.3.1"}, "notes": ["A carrier's mass is the harmonic mean over directions.", "The distance to the next band is the least at one k-point, among the states within 0.1 eV of the edge.", "Real 4f levels, which are left out, can lie within the gap, and then take the place of a band edge.", "The remaining notes are on the crystal's structure and ground state.", "Tm is calculated as trivalent, with its 4f electrons held in the core, so their moment and levels are left out. Its PAW file is pslibrary's, regenerated with an added f projector that was set by agreement with VASP.", "Tm's empty 4f level may really lie below the conduction band, and narrow the gap.", "The gap in r²SCAN+rVV10 is usually too narrow, unless a real 4f level lies inside it."], "caution": "Some of these results are doubtful; see the notes after them.", "values": {"electron_mass_mₑ": 0.54, "electron_masses_by_direction_mₑ": {"in the ab plane": 0.52, "along c": 0.59}, "electron_density_of_states_mass_mₑ": 0.52, "effective_density_of_conduction_states_at_300_K_per_cm3": 9.3e+18, "conduction_bottom_at": "Γ", "distance_to_the_next_conduction_band_eV": 0.29, "hole_mass_mₑ": 14, "hole_masses_by_direction_mₑ": {"in the ab plane": 18, "along c": 9.3}, "hole_density_of_states_mass_mₑ": 20, "effective_density_of_valence_states_at_300_K_per_cm3": 2.3e+21, "valence_top_at": "M", "distance_to_the_next_valence_band_eV": 0.0}, "structure": {"cell": {"a": 7.642, "c": 13.131}, "sites": [["Cs", "2b", 0, 0, 0], ["Ba", "2c", "1/3", "2/3", 0.25], ["Tm", "2d", "2/3", "1/3", 0.25], ["Cl", "12i", 0.0448, 0.4014, 0.6356]], "relaxed_in": "r²SCAN+rVV10", "starting_structure": "a calculated one from the Alexandria database"}, "ground_state": {"method": "r²SCAN+rVV10", "program": "our DFT code", "energy_above_hull_meV_per_atom": 89, "magnetic_order_without_4f_moments": "none"}, "notes_on_the_results": {"notes": ["The valence band comes within 0.02 eV of its top at Γ too."], "on_the_method": {"known_error": "We have no test on bands as narrow as its holes', whose masses depend strongly on the functional, and whose real carriers often hop as small polarons."}}, "run_times": {"this_property": ["Our DFT code, r²SCAN+rVV10 single point with band energies, 5 runs (18 atoms, 18 k-points): from 6 s (bands at 18 k-points) to 52 s (bands at 320 k-points) on 16 vCPUs, summing to 2.0 min.", "BoltzTraP2, band interpolation and Boltzmann transport (18 atoms, 21 bands, 160 irreducible k-points): 4 s on 4 vCPUs (AMD EPYC).", "Together these used 32 vCPU-minutes."]}}